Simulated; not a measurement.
{"material": "amorphous Ta₀.₆Zn₀.₄O₁.₉ on InAs", "family": "amorphous insulators on silicon, germanium and other cubic channels", "design": {"channel": "InAs", "host": "Ta", "guest": "Zn", "share": 0.4, "nitrogen": 0}, "what": "one periodic stack of amorphous Ta₀.₆Zn₀.₄O₁.₉ and InAs(001), with two interfaces", "formula": "In48Ta34Zn23As40O120", "method": "A stack is periodic, with two abrupt interfaces on InAs(001), and has no native oxide, interlayer, hydrogen or fixed charge. Both of the channel's faces end in In. The insulator has just enough extra anions to take the electrons of the faces' cut bonds. The insulator was melted and quenched between the faces by the learned potential PET-MAD, with every mass set to 25 u, under restraints that keep the channel whole, its back bonds free of anions, the anions apart and the film unpolarised. Then r²SCAN relaxed it for up to about eight steps at one k-point, with the channel's inner planes held, and lined up the two sides by the potentials at their atoms. The insulator's edges are medians over 6 cells of the glass alone, which PET-MAD quenched and r²SCAN relaxed. They are from PBE0 with 1/ε∞ of exact exchange, in one snapshot of PET-MAD's zero-point and 300 K vibrations. The channel's edges are HSE06's at r²SCAN's lattice, with the valence edge raised as spin–orbit coupling raises r²SCAN's. The code is our DFT code, but for the channel's lattice and spin–orbit shift and the glass's ε∞, which are VASP's.", "check_against_measurements": {"summary": "This method failed its check, against internal photoemission from one group on 12 channels and photoemission from seven groups on silicon. Between channels, a change in the insulator's conduction edge over the channel's valence edge was 0.68 eV off (root mean square), where 0.5 was allowed and predicting no change gives 0.70. A change of insulator was 0.69 eV off for electrons, against 0.64, and 0.87 for holes, against 0.92. Without silica, both were about twice as far off as predicting no change. Against internal photoemission, the conduction edges of insulators other than silica lay 0.5 eV too low on silicon, on average, and 0.5 eV too high on germanium. Barriers for holes were 0.7 eV too high on average, and Al₂O₃'s and HfO₂'s on silicon 0.9 to 2.3 eV too high. Nine of the alloy channels weren't compared, SiGe among them. The channel's gap, which the barrier for electrons subtracts, is unchecked, as are the density, the permittivity and the bonds.", "properties": {}}, "caveats": ["The potential feels no long-range field, and it sets where the ions near the interface end up, and so the interface's dipole. Melting eight pairs again in r²SCAN moved their mean barriers by up to 0.7 eV, and the standard errors leave that out.", "A stack has a gap if r²SCAN gives it over 0.3 eV at its one k-point. The others are averaged in, and the mean is unsound if they are the majority.", "By our own rule, a cell is partly crystallised if its cations' strongest Bragg peak is over half a perfect crystal's. Glassy ones have 0.15 to 0.4 of it, and some lie between.", "The hybrid's gaps of these glasses can miss those of real films by about 2 eV either way. Silica's is 9.9 eV against a measured 8.9 (Afanas'ev and Stesmans, 2000)."], "this_stack": {"electron_barrier_ev": 2.865, "hole_barrier_ev": 2.608, "r2scan_gap_at_one_k_point_ev": 1.345}, "mean_of_all_stacks": {"electron_barrier_ev": 2.693, "hole_barrier_ev": 2.781, "percent_with_a_gap": 100.0}, "partly_crystallised": false, "strongest_bragg_peak_of_the_cations": 0.17, "mean_atom_of_the_channel_faces": {"bonds_to_insulator_anions": 2.438, "bonds_to_insulator_cations": 0.5, "bonds_along_the_face": 0.0, "share_with_under_four_bonds": 0.0}, "largest_force_left_ev_angstrom": 0.229, "quench_ps": 15.0, "structure_from_learned_potential": {"lattice_angstrom": [[12.219, 0.0, 0.0], [0.0, 12.219, 0.0], [0.0, 0.0, 33.363]], "sites_fractional": [["In", 0.9814, 0.9652, 0.4552], ["In", 0.2695, 0.2624, 0.4515], ["In", 0.0015, 0.4996, 0.4497], ["In", 0.2907, 0.7575, 0.4645], ["In", 0.4897, 0.009, 0.4618], ["In", 0.7291, 0.2243, 0.4551], ["In", 0.4793, 0.4748, 0.4516], ["In", 0.7529, 0.7622, 0.4492], ["As", 0.1272, 0.3694, 0.4091], ["As", 0.3772, 0.1219, 0.4089], ["As", 0.1364, 0.8627, 0.4157], ["As", 0.3747, 0.6234, 0.4109], ["As", 0.6249, 0.3671, 0.4108], ["As", 0.8731, 0.1131, 0.4132], ["As", 0.6119, 0.8826, 0.4126], ["As", 0.8745, 0.6279, 0.4086], ["In", 0.9955, 0.2437, 0.3667], ["In", 0.2446, 0.9958, 0.3669], ["In", 0.006, 0.7533, 0.3662], ["In", 0.2478, 0.4995, 0.365], ["In", 0.4987, 0.2478, 0.3642], ["In", 0.7458, 0.9967, 0.3658], ["In", 0.5003, 0.7497, 0.3655], ["In", 0.7491, 0.4978, 0.366], ["As", 0.125, 0.125, 0.3205], ["As", 0.375, 0.375, 0.3205], ["As", 0.125, 0.625, 0.3205], ["As", 0.375, 0.875, 0.3205], ["As", 0.625, 0.125, 0.3205], ["As", 0.875, 0.375, 0.3205], ["As", 0.625, 0.625, 0.3205], ["As", 0.875, 0.875, 0.3205], ["In", 0.0, 0.0, 0.2747], ["In", 0.25, 0.25, 0.2747], ["In", 0.0, 0.5, 0.2747], ["In", 0.25, 0.75, 0.2747], ["In", 0.5, 0.0, 0.2747], ["In", 0.75, 0.25, 0.2747], ["In", 0.5, 0.5, 0.2747], ["In", 0.75, 0.75, 0.2747], ["As", 0.125, 0.375, 0.2289], ["As", 0.375, 0.125, 0.2289], ["As", 0.125, 0.875, 0.2289], ["As", 0.375, 0.625, 0.2289], ["As", 0.625, 0.375, 0.2289], ["As", 0.875, 0.125, 0.2289], ["As", 0.625, 0.875, 0.2289], ["As", 0.875, 0.625, 0.2289], ["In", 0.0, 0.25, 0.1831], ["In", 0.25, 0.0, 0.1831], ["In", 0.0, 0.75, 0.1831], ["In", 0.25, 0.5, 0.1831], ["In", 0.5, 0.25, 0.1831], ["In", 0.75, 0.0, 0.1831], ["In", 0.5, 0.75, 0.1831], ["In", 0.75, 0.5, 0.1831], ["As", 0.125, 0.125, 0.1373], ["As", 0.375, 0.375, 0.1373], ["As", 0.125, 0.625, 0.1373], ["As", 0.375, 0.875, 0.1373], ["As", 0.625, 0.125, 0.1373], ["As", 0.875, 0.375, 0.1373], ["As", 0.625, 0.625, 0.1373], ["As", 0.875, 0.875, 0.1373], ["In", 0.0016, 0.9998, 0.092], ["In", 0.2544, 0.2473, 0.0911], ["In", 0.9969, 0.4997, 0.0902], ["In", 0.242, 0.7591, 0.0939], ["In", 0.5041, 0.0019, 0.0903], ["In", 0.7526, 0.2458, 0.0905], ["In", 0.5027, 0.4954, 0.0914], ["In", 0.7618, 0.7392, 0.0937], ["As", 0.1208, 0.3638, 0.0475], ["As", 0.3873, 0.1341, 0.0412], ["As", 0.1429, 0.8964, 0.0428], ["As", 0.3688, 0.6317, 0.0542], ["As", 0.6259, 0.3685, 0.0426], ["As", 0.8887, 0.129, 0.0458], ["As", 0.6419, 0.873, 0.0511], ["As", 0.8906, 0.6393, 0.0428], ["In", 0.0319, 0.2244, 0.9929], ["In", 0.2603, 0.0302, 0.9908], ["In", 0.0288, 0.7897, 0.9911], ["In", 0.2387, 0.5069, 0.0104], ["In", 0.4727, 0.2869, 0.9909], ["In", 0.7812, 0.9805, 0.0056], ["In", 0.5045, 0.7521, 0.0113], ["In", 0.7389, 0.523, 0.0059], ["Ta", 0.6446, 0.3282, 0.6867], ["O", 0.9521, 0.1136, 0.9543], ["O", 0.7485, 0.9152, 0.7278], ["O", 0.8696, 0.1218, 0.5879], ["Ta", 0.0915, 0.6395, 0.9202], ["O", 0.5771, 0.4598, 0.8591], ["O", 0.2472, 0.6657, 0.6427], ["O", 0.1454, 0.4963, 0.6598], ["O", 0.3868, 0.4413, 0.9831], ["O", 0.4747, 0.8693, 0.9691], ["O", 0.2779, 0.2424, 0.7885], ["O", 0.3755, 0.0263, 0.8276], ["Zn", 0.8699, 0.6148, 0.6572], ["O", 0.189, 0.0877, 0.6407], ["O", 0.1626, 0.5346, 0.5759], ["O", 0.8831, 0.0462, 0.8084], ["O", 0.9959, 0.6988, 0.5383], ["Zn", 0.4339, 0.722, 0.6114], ["Ta", 0.1101, 0.7473, 0.6508], ["O", 0.7769, 0.4804, 0.9454], ["O", 0.3562, 0.9606, 0.6678], ["Ta", 0.0648, 0.7493, 0.7644], ["Ta", 0.5204, 0.1745, 0.6165], ["Ta", 0.1161, 0.6202, 0.5267], ["O", 0.4041, 0.7868, 0.881], ["O", 0.9963, 0.5076, 0.9013], ["O", 0.3209, 0.0203, 0.7495], ["Zn", 0.313, 0.8747, 0.5386], ["Ta", 0.5552, 0.6414, 0.5261], ["O", 0.3783, 0.1207, 0.61], ["Ta", 0.3631, 0.6621, 0.774], ["O", 0.1614, 0.3995, 0.8291], ["O", 0.7621, 0.2538, 0.8131], ["Ta", 0.8802, 0.1948, 0.8395], ["Ta", 0.2841, 0.9705, 0.618], ["O", 0.7741, 0.6405, 0.8858], ["Ta", 0.6658, 0.7042, 0.7832], ["O", 0.9447, 0.6771, 0.9527], ["O", 0.5387, 0.4899, 0.5142], ["Zn", 0.6093, 0.8883, 0.9397], ["O", 0.3534, 0.5035, 0.6701], ["O", 0.3678, 0.3431, 0.8592], ["Zn", 0.4055, 0.1662, 0.8016], ["O", 0.0249, 0.8691, 0.6711], ["Ta", 0.4255, 0.0506, 0.7117], ["O", 0.4222, 0.2612, 0.9309], ["Ta", 0.8847, 0.8846, 0.6943], ["Zn", 0.6392, 0.6181, 0.6806], ["O", 0.5666, 0.6313, 0.9114], ["O", 0.3751, 0.3669, 0.4822], ["O", 0.7877, 0.4205, 0.8735], ["O", 0.6795, 0.4686, 0.6827], ["O", 0.5527, 0.1005, 0.6678], ["Ta", 0.4665, 0.5512, 0.9538], ["O", 0.5798, 0.7161, 0.5761], ["O", 0.1541, 0.8776, 0.76], ["O", 0.9413, 0.278, 0.8827], ["O", 0.5154, 0.6843, 0.7584], ["Zn", 0.122, 0.5107, 0.7904], ["O", 0.3771, 0.6719, 0.9598], ["Ta", 0.6847, 0.5112, 0.8971], ["O", 0.753, 0.129, 0.7449], ["Zn", 0.0374, 0.5, 0.6099], ["O", 0.9007, 0.349, 0.5725], ["O", 0.1477, 0.0702, 0.8016], ["Ta", 0.5101, 0.3288, 0.8849], ["Zn", 0.6598, 0.0836, 0.8969], ["O", 0.0934, 0.2015, 0.5827], ["O", 0.5828, 0.9539, 0.8891], ["O", 0.7712, 0.26, 0.5147], ["O", 0.0099, 0.4723, 0.5151], ["O", 0.5187, 0.924, 0.718], ["O", 0.6185, 0.2291, 0.8929], ["O", 0.8189, 0.0231, 0.6685], ["O", 0.2874, 0.3486, 0.6146], ["O", 0.2045, 0.3845, 0.9143], ["O", 0.7123, 0.7703, 0.9532], ["O", 0.0078, 0.2308, 0.8095], ["O", 0.3808, 0.864, 0.591], ["Zn", 0.7625, 0.0281, 0.612], ["Zn", 0.6443, 0.9691, 0.684], ["O", 0.9234, 0.5218, 0.6998], ["O", 0.1432, 0.5696, 0.966], ["Ta", 0.8325, 0.7516, 0.9214], ["O", 0.0449, 0.0026, 0.5112], ["O", 0.5692, 0.4244, 0.9318], ["O", 0.9476, 0.3497, 0.9656], ["O", 0.7661, 0.2442, 0.6741], ["O", 0.8648, 0.8594, 0.4799], ["Zn", 0.4566, 0.3506, 0.5291], ["O", 0.9902, 0.6093, 0.7869], ["O", 0.5764, 0.6902, 0.8321], ["Zn", 0.2609, 0.2379, 0.9254], ["O", 0.33, 0.7073, 0.7165], ["O", 0.9795, 0.3794, 0.6397], ["Ta", 0.9168, 0.3363, 0.5145], ["Ta", 0.8945, 0.0097, 0.9217], ["O", 0.655, 0.9113, 0.6302], ["Ta", 0.6963, 0.7705, 0.6127], ["O", 0.5079, 0.1378, 0.7524], ["Zn", 0.8872, 0.8052, 0.5315], ["O", 0.2293, 0.168, 0.5003], ["O", 0.6473, 0.0543, 0.8052], ["O", 0.8771, 0.3752, 0.4612], ["O", 0.5794, 0.5947, 0.991], ["Ta", 0.6283, 0.207, 0.7827], ["O", 0.3913, 0.5289, 0.8995], ["O", 0.8346, 0.8762, 0.8901], ["O", 0.1918, 0.6638, 0.782], ["O", 0.3573, 0.1877, 0.688], ["O", 0.7323, 0.0175, 0.9475], ["O", 0.792, 0.8185, 0.5744], ["O", 0.1377, 0.7792, 0.9376], ["O", 0.365, 0.9089, 0.486], ["O", 0.0045, 0.6573, 0.6267], ["Ta", 0.259, 0.4543, 0.8719], ["Zn", 0.0423, 0.8509, 0.8597], ["O", 0.7147, 0.6652, 0.7299], ["O", 0.1334, 0.6047, 0.4714], ["O", 0.814, 0.7928, 0.659], ["O", 0.1957, 0.8996, 0.8476], ["Zn", 0.3433, 0.8229, 0.9375], ["O", 0.1746, 0.8598, 0.6191], ["O", 0.5387, 0.3102, 0.646], ["O", 0.227, 0.013, 0.562], ["O", 0.622, 0.3197, 0.7424], ["O", 0.3735, 0.5877, 0.8256], ["Ta", 0.9573, 0.232, 0.6059], ["O", 0.2032, 0.17, 0.8735], ["Ta", 0.7616, 0.9877, 0.779], ["O", 0.9715, 0.1677, 0.6584], ["O", 0.928, 0.7699, 0.7325], ["Ta", 0.2851, 0.5067, 0.6178], ["O", 0.737, 0.6243, 0.6292], ["O", 0.1829, 0.1717, 0.9695], ["O", 0.9481, 0.2878, 0.7223], ["O", 0.149, 0.2892, 0.6824], ["O", 0.1182, 0.692, 0.7057], ["O", 0.5202, 0.2611, 0.5654], ["O", 0.0135, 0.2228, 0.5103], ["Zn", 0.901, 0.6415, 0.8369], ["Ta", 0.031, 0.4001, 0.6954], ["Ta", 0.1278, 0.1117, 0.5342], ["O", 0.6367, 0.1045, 0.5895], ["Zn", 0.4534, 0.9382, 0.8636], ["O", 0.8197, 0.1008, 0.8805], ["O", 0.7217, 0.8419, 0.7976], ["O", 0.7756, 0.611, 0.8018], ["Zn", 0.0229, 0.9926, 0.7812], ["Ta", 0.2642, 0.94, 0.799], ["O", 0.5412, 0.7229, 0.6564], ["Zn", 0.6471, 0.1802, 0.5377], ["Ta", 0.1637, 0.2199, 0.822], ["O", 0.984, 0.7135, 0.8779], ["Zn", 0.8645, 0.6047, 0.7458], ["O", 0.9035, 0.8909, 0.9653], ["O", 0.5324, 0.253, 0.8227], ["Zn", 0.4652, 0.7833, 0.7021], ["O", 0.1915, 0.5987, 0.879], ["O", 0.9434, 0.0238, 0.7301], ["O", 0.3528, 0.8128, 0.7927], ["O", 0.2225, 0.7368, 0.5248], ["Zn", 0.1838, 0.0126, 0.8929], ["O", 0.6037, 0.1215, 0.4854], ["O", 0.2832, 0.9693, 0.934], ["O", 0.0259, 0.9844, 0.892], ["O", 0.6752, 0.6815, 0.4969], ["Ta", 0.2443, 0.5714, 0.7031], ["Ta", 0.8791, 0.1516, 0.7029], ["O", 0.3953, 0.5726, 0.5889], ["Ta", 0.9044, 0.3998, 0.9163], ["O", 0.9917, 0.8351, 0.8041], ["Ta", 0.2521, 0.223, 0.6506], ["Ta", 0.4642, 0.6533, 0.8672], ["O", 0.1277, 0.4734, 0.733], ["O", 0.3257, 0.5237, 0.7491], ["O", 0.439, 0.7008, 0.5021]]}, "structure_after_r2scan": {"lattice_angstrom": [[12.219, 0.0, 0.0], [0.0, 12.219, 0.0], [0.0, 0.0, 33.363]], "sites_fractional": [["In", 0.9851, 0.9716, 0.4559], ["In", 0.2694, 0.2728, 0.4539], ["In", 0.9843, 0.4895, 0.4607], ["In", 0.3176, 0.7786, 0.4614], ["In", 0.4995, 0.0188, 0.4585], ["In", 0.7322, 0.2311, 0.456], ["In", 0.4835, 0.4804, 0.4506], ["In", 0.7626, 0.7676, 0.4486], ["As", 0.1192, 0.3759, 0.4132], ["As", 0.3732, 0.1297, 0.4099], ["As", 0.1391, 0.8648, 0.4169], ["As", 0.3721, 0.6247, 0.4104], ["As", 0.6277, 0.371, 0.4101], ["As", 0.8712, 0.1138, 0.4132], ["As", 0.6147, 0.881, 0.4122], ["As", 0.8794, 0.6227, 0.4115], ["In", 0.997, 0.2455, 0.368], ["In", 0.2449, 0.9975, 0.3672], ["In", 0.008, 0.7525, 0.3675], ["In", 0.2428, 0.4963, 0.3659], ["In", 0.4998, 0.25, 0.3647], ["In", 0.747, 0.9973, 0.3655], ["In", 0.5, 0.7487, 0.3653], ["In", 0.7518, 0.501, 0.3658], ["As", 0.125, 0.125, 0.3205], ["As", 0.375, 0.375, 0.3205], ["As", 0.125, 0.625, 0.3205], ["As", 0.375, 0.875, 0.3205], ["As", 0.625, 0.125, 0.3205], ["As", 0.875, 0.375, 0.3205], ["As", 0.625, 0.625, 0.3205], ["As", 0.875, 0.875, 0.3205], ["In", 0.0, 0.0, 0.2747], ["In", 0.25, 0.25, 0.2747], ["In", 0.0, 0.5, 0.2747], ["In", 0.25, 0.75, 0.2747], ["In", 0.5, 0.0, 0.2747], ["In", 0.75, 0.25, 0.2747], ["In", 0.5, 0.5, 0.2747], ["In", 0.75, 0.75, 0.2747], ["As", 0.125, 0.375, 0.2289], ["As", 0.375, 0.125, 0.2289], ["As", 0.125, 0.875, 0.2289], ["As", 0.375, 0.625, 0.2289], ["As", 0.625, 0.375, 0.2289], ["As", 0.875, 0.125, 0.2289], ["As", 0.625, 0.875, 0.2289], ["As", 0.875, 0.625, 0.2289], ["In", 0.0, 0.25, 0.1831], ["In", 0.25, 0.0, 0.1831], ["In", 0.0, 0.75, 0.1831], ["In", 0.25, 0.5, 0.1831], ["In", 0.5, 0.25, 0.1831], ["In", 0.75, 0.0, 0.1831], ["In", 0.5, 0.75, 0.1831], ["In", 0.75, 0.5, 0.1831], ["As", 0.125, 0.125, 0.1373], ["As", 0.375, 0.375, 0.1373], ["As", 0.125, 0.625, 0.1373], ["As", 0.375, 0.875, 0.1373], ["As", 0.625, 0.125, 0.1373], ["As", 0.875, 0.375, 0.1373], ["As", 0.625, 0.625, 0.1373], ["As", 0.875, 0.875, 0.1373], ["In", 0.0012, 0.0013, 0.0907], ["In", 0.2525, 0.2482, 0.0903], ["In", 0.9944, 0.5017, 0.0899], ["In", 0.2358, 0.7644, 0.0935], ["In", 0.5023, 0.0036, 0.0905], ["In", 0.7533, 0.2454, 0.0902], ["In", 0.5036, 0.4937, 0.0918], ["In", 0.7564, 0.7447, 0.0926], ["As", 0.1143, 0.3609, 0.047], ["As", 0.387, 0.134, 0.0407], ["As", 0.1449, 0.9005, 0.0401], ["As", 0.3549, 0.6209, 0.058], ["As", 0.6209, 0.3654, 0.0424], ["As", 0.8843, 0.1272, 0.0443], ["As", 0.6269, 0.8699, 0.0486], ["As", 0.8849, 0.6404, 0.0423], ["In", 0.0344, 0.2199, 0.9919], ["In", 0.2824, 0.0212, 0.9853], ["In", 0.0158, 0.7926, 0.9928], ["In", 0.2276, 0.5065, 0.009], ["In", 0.4664, 0.2871, 0.9899], ["In", 0.7668, 0.9813, 0.0053], ["In", 0.4718, 0.7507, 0.0146], ["In", 0.7267, 0.5259, 0.0078], ["Ta", 0.6226, 0.3418, 0.6885], ["O", 0.9543, 0.1161, 0.9519], ["O", 0.7409, 0.9201, 0.7295], ["O", 0.8781, 0.0984, 0.5878], ["Ta", 0.0749, 0.642, 0.9205], ["O", 0.5664, 0.4628, 0.8606], ["O", 0.2366, 0.6708, 0.645], ["O", 0.1382, 0.5005, 0.6587], ["O", 0.377, 0.4377, 0.9843], ["O", 0.4228, 0.8751, 0.9749], ["O", 0.2645, 0.2459, 0.7881], ["O", 0.3588, 0.0301, 0.8299], ["Zn", 0.856, 0.617, 0.6562], ["O", 0.1766, 0.0696, 0.6452], ["O", 0.1586, 0.548, 0.5764], ["O", 0.8692, 0.0489, 0.8077], ["O", 0.0144, 0.7293, 0.5409], ["Zn", 0.4266, 0.7211, 0.6082], ["Ta", 0.0982, 0.7527, 0.6499], ["O", 0.7647, 0.4796, 0.9474], ["O", 0.3485, 0.9482, 0.6684], ["Ta", 0.0546, 0.7536, 0.7636], ["Ta", 0.5036, 0.1837, 0.6175], ["Ta", 0.1363, 0.6508, 0.5317], ["O", 0.3809, 0.7869, 0.8864], ["O", 0.9847, 0.5096, 0.904], ["O", 0.3098, 0.0201, 0.7498], ["Zn", 0.3202, 0.9003, 0.5373], ["Ta", 0.5708, 0.6569, 0.5226], ["O", 0.364, 0.1179, 0.6106], ["Ta", 0.358, 0.6632, 0.7744], ["O", 0.1493, 0.4041, 0.8291], ["O", 0.7474, 0.2612, 0.8136], ["Ta", 0.865, 0.1981, 0.8396], ["Ta", 0.2757, 0.9683, 0.6186], ["O", 0.7555, 0.6495, 0.8909], ["Ta", 0.654, 0.7039, 0.7877], ["O", 0.9299, 0.6878, 0.9523], ["O", 0.5374, 0.5074, 0.5131], ["Zn", 0.5608, 0.8794, 0.9432], ["O", 0.3443, 0.5085, 0.6717], ["O", 0.3567, 0.347, 0.8596], ["Zn", 0.3907, 0.1701, 0.8044], ["O", 0.0152, 0.8765, 0.6697], ["Ta", 0.4138, 0.06, 0.7129], ["O", 0.4139, 0.2601, 0.9302], ["Ta", 0.8766, 0.8951, 0.6944], ["Zn", 0.6206, 0.6362, 0.6851], ["O", 0.5503, 0.6337, 0.9137], ["O", 0.3785, 0.378, 0.4819], ["O", 0.7782, 0.4312, 0.8746], ["O", 0.653, 0.4832, 0.6864], ["O", 0.5371, 0.11, 0.6683], ["Ta", 0.4558, 0.5502, 0.9555], ["O", 0.5718, 0.7214, 0.5745], ["O", 0.1423, 0.8817, 0.7603], ["O", 0.9238, 0.2817, 0.8827], ["O", 0.5091, 0.6654, 0.7628], ["Zn", 0.1113, 0.5128, 0.7886], ["O", 0.3604, 0.6659, 0.9641], ["Ta", 0.6725, 0.5155, 0.8991], ["O", 0.7389, 0.135, 0.7463], ["Zn", 0.0278, 0.5116, 0.6071], ["O", 0.8415, 0.3246, 0.5824], ["O", 0.1349, 0.0727, 0.8017], ["Ta", 0.501, 0.3298, 0.8846], ["Zn", 0.6434, 0.0849, 0.9015], ["O", 0.1091, 0.2056, 0.5945], ["O", 0.5432, 0.9701, 0.899], ["O", 0.7283, 0.2908, 0.5157], ["O", 0.9393, 0.4822, 0.5262], ["O", 0.5099, 0.9345, 0.7175], ["O", 0.6115, 0.2329, 0.8933], ["O", 0.7979, 0.0346, 0.6701], ["O", 0.2787, 0.3492, 0.6155], ["O", 0.1949, 0.3862, 0.9152], ["O", 0.6872, 0.7903, 0.9546], ["O", 0.9926, 0.2337, 0.8095], ["O", 0.3758, 0.8673, 0.5901], ["Zn", 0.7513, 0.0376, 0.6119], ["Zn", 0.6339, 0.9781, 0.6835], ["O", 0.9108, 0.5243, 0.6975], ["O", 0.1254, 0.5758, 0.9675], ["Ta", 0.8109, 0.7634, 0.9244], ["O", 0.0484, 0.0369, 0.5079], ["O", 0.5569, 0.4251, 0.9329], ["O", 0.9433, 0.3457, 0.9656], ["O", 0.7463, 0.2593, 0.6784], ["O", 0.8712, 0.8641, 0.4809], ["Zn", 0.4507, 0.3771, 0.5321], ["O", 0.9735, 0.6123, 0.7846], ["O", 0.5591, 0.6994, 0.8359], ["Zn", 0.252, 0.2391, 0.925], ["O", 0.3236, 0.7116, 0.7176], ["O", 0.9772, 0.3867, 0.635], ["Ta", 0.8784, 0.3421, 0.5256], ["Ta", 0.8818, 0.017, 0.9219], ["O", 0.6425, 0.9227, 0.6282], ["Ta", 0.6848, 0.7796, 0.6136], ["O", 0.4904, 0.1448, 0.7532], ["Zn", 0.8817, 0.8044, 0.5328], ["O", 0.2177, 0.2065, 0.5078], ["O", 0.6292, 0.0586, 0.805], ["O", 0.8848, 0.3423, 0.4672], ["O", 0.5665, 0.5968, 0.9928], ["Ta", 0.616, 0.2118, 0.7836], ["O", 0.3776, 0.5313, 0.9011], ["O", 0.8205, 0.881, 0.8908], ["O", 0.1762, 0.666, 0.782], ["O", 0.3351, 0.1833, 0.6856], ["O", 0.7316, 0.0385, 0.9487], ["O", 0.7817, 0.8131, 0.5741], ["O", 0.1319, 0.7826, 0.9388], ["O", 0.371, 0.93, 0.4848], ["O", 0.9908, 0.6631, 0.6265], ["Ta", 0.2473, 0.4563, 0.8723], ["Zn", 0.0267, 0.8539, 0.858], ["O", 0.7074, 0.6717, 0.7336], ["O", 0.1207, 0.5796, 0.4845], ["O", 0.8012, 0.8088, 0.6584], ["O", 0.1817, 0.8991, 0.8469], ["Zn", 0.2954, 0.8064, 0.9385], ["O", 0.1656, 0.8565, 0.6156], ["O", 0.5197, 0.3189, 0.6467], ["O", 0.2223, 0.0202, 0.5621], ["O", 0.6013, 0.3249, 0.7442], ["O", 0.3578, 0.5934, 0.8274], ["Ta", 0.9479, 0.225, 0.6031], ["O", 0.1876, 0.1769, 0.873], ["Ta", 0.7453, 0.9883, 0.7808], ["O", 0.9468, 0.1788, 0.6569], ["O", 0.9189, 0.7772, 0.7303], ["Ta", 0.2774, 0.504, 0.6202], ["O", 0.7195, 0.6349, 0.6331], ["O", 0.1867, 0.1625, 0.9693], ["O", 0.9372, 0.2943, 0.7212], ["O", 0.133, 0.2878, 0.6804], ["O", 0.1073, 0.6982, 0.7053], ["O", 0.4951, 0.2693, 0.5661], ["O", 0.9909, 0.2386, 0.5368], ["Zn", 0.8932, 0.6481, 0.8358], ["Ta", 0.0193, 0.4036, 0.6918], ["Ta", 0.1263, 0.1307, 0.5397], ["O", 0.6273, 0.1236, 0.5916], ["Zn", 0.399, 0.961, 0.8812], ["O", 0.8048, 0.1024, 0.8797], ["O", 0.7072, 0.8449, 0.8005], ["O", 0.7599, 0.6135, 0.808], ["Zn", 0.0104, 0.998, 0.7797], ["Ta", 0.2559, 0.9409, 0.7999], ["O", 0.5271, 0.7363, 0.6555], ["Zn", 0.6201, 0.1917, 0.5379], ["Ta", 0.1492, 0.2225, 0.8211], ["O", 0.9733, 0.7152, 0.8774], ["Zn", 0.8543, 0.6108, 0.7437], ["O", 0.8893, 0.8956, 0.9659], ["O", 0.5195, 0.2547, 0.8244], ["Zn", 0.4277, 0.8128, 0.692], ["O", 0.1784, 0.6005, 0.8814], ["O", 0.9343, 0.0342, 0.7281], ["O", 0.3432, 0.8136, 0.7927], ["O", 0.2467, 0.7536, 0.5203], ["Zn", 0.162, 0.021, 0.8908], ["O", 0.6083, 0.1245, 0.4853], ["O", 0.2816, 0.9757, 0.9241], ["O", 0.0094, 0.9875, 0.889], ["O", 0.7037, 0.6856, 0.4997], ["Ta", 0.2324, 0.5784, 0.7034], ["Ta", 0.8596, 0.1622, 0.7037], ["O", 0.384, 0.5729, 0.59], ["Ta", 0.8919, 0.4014, 0.9183], ["O", 0.9762, 0.8378, 0.8028], ["Ta", 0.2273, 0.2156, 0.6472], ["Ta", 0.4458, 0.6593, 0.8698], ["O", 0.1137, 0.4774, 0.7305], ["O", 0.3098, 0.5278, 0.75], ["O", 0.4723, 0.7272, 0.4925]]}, "definitions": "The barrier for holes is the channel's valence edge less the insulator's, and that for electrons is the insulator's conduction edge less the channel's. By our own rule, the glass's valence edge passes over one filled level for every 20 anions, which in oxides usually puts it 0.2 to 0.7 eV under the highest, and with nitrogen can put it further. Its conduction edge passes over up to as many empty levels that are spread over fewer than ten atoms.", "run_times": ["r²SCAN and HSE06 on the channel's crystal in our DFT code (8 atoms): 52 s on 16 vCPUs (AMD EPYC).", "melt, quench and vibrations of the glass with PET-MAD, 6 runs (107 atoms): 2,468 to 2,674 s each on 4 vCPUs (AMD EPYC).", "r²SCAN relaxation of the glass in our DFT code, 6 runs (107 atoms): 416 to 2,277 s each on 16 vCPUs (AMD EPYC, Intel Xeon).", "levels of the glass in our DFT code, once with HSE06 and twice with dielectric-dependent PBE0, 6 runs (107 atoms): 409 to 850 s each on 16 vCPUs (Intel Xeon).", "melt and quench of the insulator on the channel with PET-MAD, 10 runs (265 atoms): 716 to 1,541 s each on 16 vCPUs (AMD EPYC, Intel Xeon).", "r²SCAN relaxation of the stack in our DFT code, 10 runs (265 atoms): 433 to 1,535 s each on 16 vCPUs (AMD EPYC, Intel Xeon)."]}